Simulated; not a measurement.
{"formula": "BaSr3Bi2O", "space_group": "I4mm", "property": "surface energy and band edges", "of": {"face": "(1 0 1)", "terminations": ["half a plane of SrO, with Sr at 0.73 Å beneath it as cut", "half a plane of SrO, with Ba at 0.89 Å beneath it as cut"]}, "method": {"name": "r²SCAN+rVV10 on a slab, with HSE06 for the band edges that are marked so", "program": "dft", "known_error": "We haven't tested such a face's values against measurement."}, "notes": ["The cut leaves half of one plane on each side, and a face that ends in a whole plane can have very different values.", "The cut breaks 8.5 Sr–Bi (3.47 to 3.59 Å), 4.3 Ba–Bi (3.63 Å), 3.2 Sr–O (2.53 to 2.57 Å) and 1.1 Ba–O (3.44 Å) bonds per nm², for the two new faces together.", "The slab's two sides differ, so its energy and stress are their means, and any pair of numbers is in the order of the terminations.", "The slab is bare and stoichiometric. A learned potential (PET-OMat) chose its cut and starting positions, from which r²SCAN+rVV10 relaxed it, with its middle held. A reconstruction may have been missed.", "The remaining notes are on the crystal's structure and ground state.", "The ground state's two gaps alone don't show whether spin–orbit coupling has inverted the bands.", "Without spin–orbit coupling, the gap in r²SCAN+rVV10 of a compound of Pb, Bi or Po can be far wider than the real one, as it is in PbTe and Bi₂Te₃.", "With spin–orbit coupling a gap in r²SCAN+rVV10 is usually too narrow, unless the bands are inverted, so it needn't be nearer the real one than the gap without."], "caution": "Some of these results are doubtful; see the notes after them.", "structure": {"cell": {"a": 5.041, "c": 17.966}, "sites": [["Ba", "2a", 0, 0, 0], ["Sr", "2a", 0, 0, 0.3346], ["Sr", "4b", 0, 0.5, 0.1768], ["Bi", "2a", 0, 0, 0.5391], ["Bi", "2a", 0, 0, 0.8094], ["O", "2a", 0, 0, 0.1913]], "relaxed_in": "r²SCAN+rVV10", "starting_structure": "a calculated one, made by putting other elements into a structure from the Materials Project or the Crystallography Open Database and relaxing it with the learned potential PET-OMat", "slab": {"atoms": 70, "thickness_A": 24.3, "surface_cell": {"a": 5.04, "b": 18.66, "gamma": 90.0}}}, "values": {"mean_surface_energy_J_per_m2": 0.8, "ionisation_energy_eV": null, "electron_affinity_eV": null, "mean_tensile_surface_stress_averaged_over_directions_N_per_m": 0.3, "outer_atoms_move_out_from_slab_middle_A": [{"Sr": -0.06, "O": -0.24}, {"Sr": -0.04, "O": -0.3}]}, "ground_state": {"method": "r²SCAN+rVV10", "program": "dft", "energy_above_hull_meV_per_atom": 0, "magnetic_order": "none"}, "notes_on_the_results": {"notes": ["Once relaxed, the slab seems to have an electric field inside, which tilts its levels from one face to the other. So its levels are unreliable, and aren't given as values.", "Relaxing forms new Ba–O bonds of 2.54 Å in place of severed ones.", "The values leave out spin–orbit coupling, which takes the crystal's gap from 1.04 to 0.52 eV, and can move both band edges. If it inverts the bands, the real face may have states that cross the gap.", "Another cut of this face gives 0.77 J/m², as the mean of its two sides."]}, "run_times": {"this_property": ["The learned potential PET-OMat, first guess at the structure, which DFT may not use (7 atoms): 10 s on 4 vCPUs (AMD EPYC).", "The learned potential PET-OMat, screening and relaxations of candidate slabs, 4 runs (at most 128 atoms): from 33 s (1 face) to 2.4 min (13 faces) on 16 vCPUs, summing to 4.4 min.", "r²SCAN+rVV10 single point, 9 runs: from 8 s (7 atoms, 48 k-points) to 3.4 min (21 atoms, 121 k-points, cell with vacuum) on 4 vCPUs, summing to 7.6 min.", "r²SCAN+rVV10 single point, 5 runs: from 19 s (7 atoms, 968 k-points) to 4.1 min (56 atoms, 33 k-points, cell with vacuum) on 16 vCPUs (AMD EPYC), summing to 10 min.", "r²SCAN+rVV10 relaxation in a fixed cell, 12 runs (cell with vacuum): from 28 s (28 atoms, 6 k-points, 5 steps) to 15 min (112 atoms, 8 k-points, 9 steps) on 16 vCPUs, summing to 39 min.", "r²SCAN+rVV10 single point, 20 runs: from 6 s (14 atoms, 44 k-points) to 15 min (112 atoms, 18 k-points, cell with vacuum) on 16 vCPUs, summing to 62 min.", "r²SCAN+rVV10 single point, 4 runs: from 46 s (21 atoms, 8 k-points, cell with vacuum) to 73 s (28 atoms, 4 k-points, cell with vacuum) on 4 vCPUs (Intel Xeon), summing to 4.2 min.", "r²SCAN+rVV10 single point with band energies, 5 runs (cell with vacuum): from 62 s (42 atoms, 9 k-points, bands at 17 k-points) to 16 min (112 atoms, 18 k-points, bands at 10 k-points) on 16 vCPUs, summing to 31 min.", "HSE06 single point (7 atoms, 64 k-points): 14 s on 16 vCPUs (AMD EPYC).", "r²SCAN+rVV10 single point with band energies, 2 runs (7 atoms, bands at 1 k-point): 5 s (32 k-points) and 10 s (64 k-points) on 4 vCPUs.", "HSE06 single point, 5 runs (cell with vacuum): from 1.8 min (21 atoms, 8 k-points) to 15 min (70 atoms, 4 k-points) on 16 vCPUs, summing to 26 min.", "Together these used 47 vCPU-hours.", "These runs were for 6 cuts of its faces together."]}}